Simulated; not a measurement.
{"formula": "Cu4TiSe4", "space_group": "I-42m", "property": "Raman spectrum", "method": {"name": "harmonic modes at Γ, from force constants, Born charges and Raman tensors by perturbation theory in r²SCAN, with Placzek's formula for a powder's areas at 532 nm and 300 K, off resonance", "program": "The DFT code, with our own scripts for the modes, their symmetries and their areas", "known_error": "In our tests on 40 insulators, half of 110 measured Raman lines were met within 1.4%, and nine in ten within 7%; the line of largest area was the one that is measured strongest in 8 of 10 crystals (whose spectra we took from memory), and no efficiency was set against a measured one."}, "notes": ["Strongest means of largest area. Widths aren't calculated, and a narrow line may stand taller.", "Only a few kinds of bond are examined in naming a mode's motion, so it may also stretch others.", "Copper's filled 3d levels lie too high in r²SCAN, which often makes the gap far too narrow, so the electrons' response may be several times too large.", "Stability away from Γ wasn't calculated.", "The remaining notes are on the crystal's structure and ground state.", "r²SCAN puts Cu's and Ag's filled d levels too high, so such a compound's gap is typically 0.6 to 1.1 eV too narrow, and can close."], "caution": "Some of these results are doubtful; see the notes after them.", "structure": {"cell": {"a": 5.627, "c": 11.209}, "sites": [["Cu", "4c", 0, 0.5, 0], ["Cu", "4e", 0, 0, 0.2472], ["Ti", "2a", 0, 0, 0], ["Se", "8i", 0.2506, 0.2506, 0.375]], "relaxed_in": "r²SCAN", "starting_structure": "a calculated one, made by putting other elements into a structure from the Materials Project or the Crystallography Open Database and relaxing it with the learned potential PET-OMat"}, "values": {"lines_allowed_by_symmetry": 15, "strongest_line_cm-1": 244, "strongest_line_percent_of_area": 47, "strongest_line_efficiency_1e-9_per_cm_per_sr": 12000, "total_efficiency_1e-9_per_cm_per_sr": 24000, "lines": [{"frequency_cm-1": 68, "symmetry": "E", "area_percent_of_strongest": "<1", "kinetic_energy_and_motion": "Cu 57%, Se 43%"}, {"frequency_cm-1": 96, "symmetry": "E", "area_percent_of_strongest": 29, "kinetic_energy_and_motion": "Cu 87%"}, {"frequency_cm-1": 109, "symmetry": "A1", "area_percent_of_strongest": 4, "kinetic_energy_and_motion": "Cu 73%, Se 27%"}, {"frequency_cm-1": 135, "symmetry": "B2", "area_percent_of_strongest": "<1", "kinetic_energy_and_motion": "Cu 89%"}, {"frequency_cm-1": 139, "symmetry": "E", "area_percent_of_strongest": "<1", "kinetic_energy_and_motion": "Cu 95%"}, {"frequency_cm-1": 156, "symmetry": "E", "area_percent_of_strongest": 42, "kinetic_energy_and_motion": "Se 56%, Cu 22%, Ti 22%"}, {"frequency_cm-1": 164, "symmetry": "B2", "area_percent_of_strongest": 18, "kinetic_energy_and_motion": "Se 57%, Cu 26%, Ti 16%"}, {"frequency_cm-1": 164, "symmetry": "B1", "area_percent_of_strongest": 6, "kinetic_energy_and_motion": "Se 100%"}, {"frequency_cm-1": 180, "symmetry": "B2", "area_percent_of_strongest": 3, "kinetic_energy_and_motion": "Se 59%, Cu 41%; stretches Cu–Se"}, {"frequency_cm-1": 183, "symmetry": "A1", "area_percent_of_strongest": 6, "kinetic_energy_and_motion": "Se 80%, Cu 20%; stretches Cu–Se"}, {"frequency_cm-1": 184, "symmetry": "E", "area_percent_of_strongest": "<1", "kinetic_energy_and_motion": "Se 52%, Cu 47%; stretches Cu–Se"}, {"frequency_cm-1": 187, "symmetry": "E", "area_percent_of_strongest": "<1", "kinetic_energy_and_motion": "Se 54%, Cu 46%; stretches Cu–Se"}, {"frequency_cm-1": 244, "symmetry": "A1", "area_percent_of_strongest": 100, "kinetic_energy_and_motion": "Se 93%; stretches Cu–Se"}, {"frequency_cm-1": 331, "symmetry": "E", "area_percent_of_strongest": "<1", "kinetic_energy_and_motion": "Ti 67%, Se 29%; stretches Ti–Se"}, {"frequency_cm-1": 331, "symmetry": "B2", "area_percent_of_strongest": "<1", "kinetic_energy_and_motion": "Ti 68%, Se 29%; stretches Ti–Se"}], "optical_modes_by_where_symmetry_allows_them": {"Raman": "3A1 + B1", "Raman and infrared": "4B2 + 7E", "neither Raman nor infrared": "2A2"}, "mean_electronic_permittivity": 9.78}, "ground_state": {"method": "r²SCAN", "program": "dft", "energy_above_hull_meV_per_atom": 0, "magnetic_order": "none"}, "notes_on_the_results": {"notes": ["In the vibration at 244 cm⁻¹, with the largest move of an atom taken as 0.1 Å, the first-order changes of length include −0.06 to +0.13 Å for Cu–Se (2.41 to 2.46 Å long, and changing most at 2.46) and −0.10 Å for Ti–Se (2.43 Å long).", "For the three strongest lines, the sites with at least 15% of the kinetic energy are: Se (93%) in the A1 line at 244 cm⁻¹; Se (56%) and Ti (22%) in the E line at 156 cm⁻¹; Cu2 (74%) in the E line at 96 cm⁻¹. An element's sites are numbered in the structure's order.", "With a least direct gap of only 1.73 eV in r²SCAN, the Raman strengths are rough, and in our test a gap of 1.2 eV gave ZnO the wrong strongest line. They grow fast as a gap narrows, so any error in the gap shows in them, and a laser of 2.33 eV that is near the real gap, or above it, gives other strengths, by resonance.", "Polar modes are given at their transverse frequencies, with only the Raman area that is scattered within about 15 cm⁻¹ of those. Their longitudinal and oblique waves scatter at other frequencies, up to 339 cm⁻¹, and are left out of the lines, the total and the shares."]}, "run_times": {"this_property": ["r²SCAN DFPT Γ-point phonons, permittivity and Born charges with their ground state (9 atoms, 75 k-points, further k-points of its own for the field's response): 25 s on 16 vCPUs (Intel Xeon).", "r²SCAN DFPT Raman tensors and χ⁽²⁾ with their ground state (9 atoms, 4×4×4 k-mesh, 6×6×6 k-mesh for the density and further k-points of its own for the field's response): 2.0 min on 16 vCPUs (Intel Xeon).", "Together these used 39 vCPU-minutes."]}}